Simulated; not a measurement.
{"formula": "LaP5", "space_group": "P2_1/m", "property": "infrared spectrum", "method": {"name": "r²SCAN, from the harmonic vibrations at Γ and the Born charges", "program": "dft", "known_error": "In our tests of r²SCAN on 200 measured infrared and Raman lines of 41 crystals, half of the frequencies were within 1.6% and nine in ten within 7%, soft ones worst, but no intensity was compared with a measurement."}, "notes": ["By symmetry, the optical modes are 10Ag + 8Bg, seen in Raman spectra alone; and 7Au + 8Bu, seen in infrared spectra alone.", "Only a few kinds of bond are examined in naming a mode's motion, so it may also stretch others.", "The lines are at their harmonic, transverse frequencies. Stability away from Γ wasn't calculated. Intensities are areas, averaged over directions and for a mole of the formula as it's written. A relative one has the largest as 100, and is null where symmetry forbids the line. Brackets give the direction of the field that is absorbed. Only the main shares of the kinetic energy are given.", "The remaining notes are on the crystal's structure and ground state.", "A crystal with this formula and space group has been made, but this one began from another, predicted structure, and needn't have the same arrangement of atoms."], "caution": "Some of these results are doubtful; see the notes after them.", "values": {"infrared_active_lines": 15, "strongest_line_cm-1": null}, "structure": {"cell": {"a": 5.065, "b": 9.698, "c": 5.564, "beta": 103.58}, "sites": [["La", "2e", 0.0239, 0.25, 0.3619], ["P", "2e", 0.3001, 0.25, 0.9193], ["P", "4f", 0.2983, 0.5355, 0.3953], ["P", "4f", 0.3837, 0.589, 0.0445]], "relaxed_in": "r²SCAN", "starting_structure": "a calculated one from the Alexandria database"}, "ground_state": {"method": "r²SCAN", "program": "dft", "energy_above_hull_meV_per_atom": 0, "magnetic_order": "none"}, "notes_on_the_results": {"notes": ["In r²SCAN the gap is only 0.10 eV, under the 0.3 eV that we ask of an infrared spectrum. So the spectrum's numbers are only as calculated, and none but the number of lines counts as a value.", "The second strongest line, at 212 cm⁻¹, is 80% as strong as the strongest, so a small error could make them change places.", "The Born charges, as means over directions and each element's atoms, are 3.45 for La and −0.69 for P. A line's dipole needn't follow from the mean Born charges, since their principal values run from −1.88 to 1.34 for P.", "The remaining notes are on the crystal's structure and ground state.", "In r²SCAN, a gap as narrow as this crystal's is often half the real one, or less."]}, "run_times": {"this_property": ["r²SCAN DFPT Γ-point phonons, permittivity and Born charges with their ground state (12 atoms, 84 k-points, further k-points of its own for the field's response): 76 s on 16 vCPUs (Intel Xeon)."]}}